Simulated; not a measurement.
{"formula": "Ca3Th2PuN6", "space_group": "C2/m", "property": "refractive index and optical absorption", "method": {"name": "r²SCAN by independent particles, moved to HSE06's gap, without excitons, local fields, phonons or spin–orbit coupling", "program": "dft", "known_error": "We have no test on magnets, and in our tests on 54 other crystals with direct gaps over 1.2 eV, it missed the refractive index measured below the gap by 3% on average."}, "notes": ["In a magnet one shift for all transitions is crude, and those within an ion's own shell, which colour many such crystals, are missing. With Pu, spin–orbit coupling could lower the edge by anything from almost nothing to about 1.2 eV, and no value from this spectrum is corrected for that. If p, d or f levels of Pu form a band edge, spin–orbit coupling mixes them, which can brighten a weak or forbidden transition, though not one that parity forbids, and can shrink the spread between polarisations. r²SCAN misplaces the f levels of Pu, so the transitions from or to them are unreliable.", "Spin–orbit coupling, which is left out, splits a partly filled f shell, and may change the gap and this spectrum markedly.", "The onsets share the error of HSE06's gap. We have no test on such magnets, and in our tests on four magnetic dioxides of actinides HSE06 missed the measured gap by 0.3 eV on average.", "The remaining notes are on the crystal's structure and ground state.", "A partly filled 5f shell has several states in r²SCAN, and a calculation can end in one that is up to 0.1 eV per atom above the lowest, with another gap and another ranking of the magnetic orders.", "r²SCAN puts the filled 5f levels of plutonium too high and the empty ones too low, so the real gap may be much wider than r²SCAN's.", "With spin–orbit coupling a gap in r²SCAN is usually too narrow, so it needn't be nearer the real one than the gap without.", "r²SCAN can choose the wrong magnetic order, or give one to a crystal that really has none."], "caution": "The crystal's structure or ground state is in some doubt; see the notes after the results.", "values": {"refractive_index_at_long_wavelengths": 2.62, "electronic_permittivity": 6.85, "refractive_index_at_589_nm": 3.08, "refractive_index_at_589_nm_by_polarisation": {"nearly perpendicular to the ab plane": 2.74, "at 3° from b": 3.08, "at 10° from a": 3.41}, "birefringence_at_long_wavelengths": 0.275, "birefringence_at_589_nm": 0.666, "abbe_number": null, "onset_of_direct_absorption_at_1_per_μm_eV": 1.97, "onset_above_band_gap_eV": 0.03, "onset_of_direct_absorption_at_10_per_μm_eV": 2.39, "direct_absorption_at_589_nm_per_μm": 5.3, "efficiency_of_an_ideal_solar_cell_0.5_μm_thick_by_direct_absorption_percent": 23.2}, "structure": {"cell": {"a": 6.249, "b": 10.845, "c": 6.131, "beta": 109.87}, "sites": [["Ca", "2a", 0, 0, 0], ["Ca", "4g", 0, 0.3379, 0], ["Th", "4h", 0, 0.1661, 0.5], ["Pu", "2d", 0, 0.5, 0.5], ["N", "4i", 0.247, 0, 0.7257], ["N", "8j", 0.2345, 0.3386, 0.722]], "relaxed_in": "r²SCAN", "starting_structure": "a calculated one from the Alexandria database"}, "ground_state": {"method": "r²SCAN", "program": "dft", "energy_above_hull_meV_per_atom": 21, "magnetic_order": "antiferromagnetic", "kind_of_order_is_decided_in_this_method": false}, "notes_on_the_results": {"notes": ["Every transition is moved up by 0.88 eV, which makes the least direct gap 1.94 eV, as in HSE06. That is also its band gap.", "The transition across r²SCAN's least direct gap is weak: its Kane energy 2|p|²/m is 0.04 eV, as a mean over polarisations. No transition at that point up to 3.0 eV higher has a mean Kane energy of 1 eV.", "Some polarisation reaches 1 per μm at 1.94 eV, and at 2.04 eV all of them do, a spread of 0.09 eV. The first polarisation lies at 25° from a and the last at 24° from c, 73° apart.", "Up to 9 eV, the mean ε₂, smoothed by 0.1 eV, has a peak of 5.9 at 6.5 eV.", "Light of 589 nm lies above the direct gap, so the index there is the real part of a complex one, which we haven't tested and which can change fast with the wavelength. The mean index doesn't rise from 656 nm to 486, where it is 2.94 and 2.91, so it has no Abbe number.", "Sunlight (AM1.5G) offers 15.9 mA/cm² above the band gap of 1.94 eV, of which a film 500 nm thick on a mirror, with no reflection at its front, absorbs 15.3. With only the radiative loss of a perfect absorber with that gap, a film's efficiency would be 23.2%.", "The remaining notes are on the crystal's structure and ground state.", "The ground state's moments on plutonium are the spins alone, without the orbital moments that spin–orbit coupling brings. The real moments on plutonium, and their order, may be quite different, or they may vanish.", "The magnetic order is undecided, since the lowest states are too close to rank with confidence.", "The gap depends on the order: in r²SCAN and on the same k-points, another state, with a net moment of 4.0 μB per formula unit, has a gap that is 0.22 eV narrower."]}, "run_times": {"this_property": ["HSE06 single point with band energies, 2 runs (24 atoms, 18 k-points, bands at 9 k-points, spin-polarised): 23 to 26 min each on 16 vCPUs (Intel Xeon).", "PBEsol+U single point, 2 runs (24 atoms, 8 k-points, spin-polarised): 30 to 51 s each on 4 vCPUs (Intel Xeon).", "PBEsol+U search for the lowest filling of the orbitals (24 atoms, 8 k-points, spin-polarised, light settings): 3.5 min on 4 vCPUs (Intel Xeon).", "r²SCAN single point with independent-particle optics, 2 runs (24 atoms, 108 k-points, spin-polarised): 2.5 min (1 k-point for the optics, 134 empty bands) and 81 min (182 empty bands, k·p interpolation between the k-points) on 16 vCPUs (Intel Xeon).", "Together these used 36 vCPU-hours."]}}